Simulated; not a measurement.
{"formula": "ScFePd6", "space_group": "P4/mmm", "property": "plasma frequency and Fermi velocity", "method": {"name": "r²SCAN", "program": "The DFT code and BoltzTraP2 26.3.1", "known_error": "In our tests on 28 metals, its plasma frequencies missed the measured ones by 13% in the median and were mostly too high, most of all in the magnets Fe and FeSn, at 1.7 and 2.6 times the measured."}, "notes": ["BoltzTraP2 interpolated the bands from 405 irreducible k-points. The sums over the Fermi surface are at 300 K, without spin–orbit coupling. The plasma frequency is Drude's, unscreened. All electrons are taken to have one mean free path λ, which isn't calculated. Correlations that make electrons heavier are left out.", "These are the figures of the magnetic order that is given, and can change much with that order.", "The remaining notes are on the crystal's structure and ground state.", "r²SCAN puts the magnetic metals Cr, Fe and Co too low in energy beside many of their compounds, so one that has been made can seem unstable, most of all where that element is among its competing phases.", "r²SCAN can give a metal moments that are too large, or that the real one lacks, and can choose the wrong order."], "values": {"plasma_frequency_eV": 4.04, "rms_fermi_velocity_1e5_m_per_s": 4.05, "resistivity_times_mean_free_path_1e-16_ohm_m2": 14.7, "lowest_plasma_frequency_eV": 3.74, "highest_plasma_frequency_eV": 4.17, "resistivity_times_mean_free_path_along_best_axis_1e-16_ohm_m2": 13.8, "resistivity_times_mean_free_path_along_worst_axis_1e-16_ohm_m2": 17.0, "spin_polarisation_of_current_percent": 29}, "structure": {"cell": {"a": 3.918, "c": 7.84}, "sites": [["Sc", "1a", 0, 0, 0], ["Fe", "1b", 0, 0, 0.5], ["Pd", "1c", 0.5, 0.5, 0], ["Pd", "1d", 0.5, 0.5, 0.5], ["Pd", "4i", 0, 0.5, 0.2589]], "relaxed_in": "r²SCAN", "starting_structure": "a calculated one from the Alexandria database"}, "ground_state": {"method": "r²SCAN", "program": "dft", "energy_above_hull_meV_per_atom": 13, "magnetic_order": "ferromagnetic"}, "notes_on_the_results": {"notes": ["The plasma frequency is 4.17 eV in the ab plane and 3.74 along c, with a root mean square of 4.04.", "The resistivity times λ is 13.8 × 10⁻¹⁶ Ω m² in the ab plane and 17.0 along c, with a harmonic mean of 14.7.", "The mean plasma frequency is 3.25 eV for the majority spin and 2.40 eV for the minority spin, which add in squares. In these sums the two spins have 0.24 and 0.33 states per eV and atom, with root-mean-square velocities of 5.05 and 3.15 × 10⁵ m/s. With one relaxation time, the current's spin polarisation is 29%, in favour of the majority spin."]}, "run_times": {"this_property": ["r²SCAN single point with band energies, 5 runs (8 atoms, 784 k-points, spin-polarised): from 12 s (bands at 168 k-points) to 30 s (bands at 320 k-points) on 16 vCPUs (AMD EPYC), summing to 98 s.", "BoltzTraP2, band interpolation and Boltzmann transport, 3 runs (8 atoms, 13 bands): from 13 s (72 irreducible k-points) to 17 s (405 irreducible k-points) on 4 vCPUs (AMD EPYC), summing to 47 s.", "Together these used 29 vCPU-minutes."]}}